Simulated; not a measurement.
{"formula": "SnTe3", "space_group": "Cmcm", "property": "electric field gradients and quadrupole couplings", "method": {"name": "r²SCAN+rVV10", "program": "dft", "known_error": "In our tests on 74 crystals, 83 quadrupole couplings of various elements lay typically 10% from the measured ones, and within 25% four times in five, though small ones can be far off."}, "notes": ["The gradients are for atoms at rest. Vzz is the tensor's principal value of largest size. A site's number counts its element's sites in the structure's order.", "Spin–orbit coupling is left out, which can move the gradients at and beside Sn and Te. In our tests it moved some heavy elements' by next to nothing, and Bi's in Bi₂Se₃ by over half."], "caution": "Some of these results are doubtful; see the notes after them.", "structure": {"cell": {"a": 4.355, "b": 27.063, "c": 4.337}, "sites": [["Sn", "4c", 0, 0.1876, 0.25], ["Te", "4c", 0, 0.0713, 0.25], ["Te", "4c", 0, 0.3012, 0.25], ["Te", "4c", 0, 0.4355, 0.25]], "relaxed_in": "r²SCAN+rVV10", "starting_structure": "a calculated one from the Alexandria database"}, "values": {"sites": {"Sn": {"Vzz_1e21_V_per_m2": -2.57, "asymmetry": 0.01, "Vzz_axis": "along b (towards a neighbouring Te)"}, "Te1": {"Vzz_1e21_V_per_m2": -38.0, "asymmetry": 0.01}, "Te2": {"Vzz_1e21_V_per_m2": -4.0, "asymmetry": 0.17}, "Te3": {"Vzz_1e21_V_per_m2": -51.8, "asymmetry": 0.01}}}, "ground_state": {"method": "r²SCAN+rVV10", "program": "dft", "energy_above_hull_meV_per_atom": 66, "magnetic_order": "none"}, "notes_on_the_results": {"notes": ["At Sn, a coarser mesh of k-points changes the gradient by 10%.", "By Löwdin's projections, Sn's p orbital along the axis of Vzz holds 0.71 electrons, and the two across it 0.68 each on average. These counts move charge from anions to cations, so they compare only between sites with like neighbours, and to about 0.03 electron. In our tests an imbalance of under 0.2 electron followed the gradient poorly.", "At Te1, Te2 and Te3, a coarser mesh of k-points may change the gradient by up to a quarter, or by 0.04 × 10²¹ V/m² where it is small.", "The remaining notes are on the crystal's structure and ground state.", "Another structure of this formula, one from Alexandria in space group P4/mmm, lies 5 meV per atom below the crystal."]}, "run_times": {"this_property": ["r²SCAN+rVV10 single point with electric field gradients, 2 runs (8 atoms): 16 s (720 k-points) and 20 s (1,568 k-points) on 16 vCPUs (AMD EPYC).", "r²SCAN+rVV10 single point (8 atoms, 336 k-points): 43 s on 4 vCPUs (AMD EPYC).", "Together these used 12 vCPU-minutes."]}}